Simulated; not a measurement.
{"formula": "AuF", "space_group": "Pnma", "property": "lattice thermal conductivity", "of": {"temperature_K": 300}, "method": {"name": "the phonons' Boltzmann equation with three-phonon, four-phonon and isotope scattering but none by electrons, and wave-like tunnelling between branches, on forces from r²SCAN+rVV10", "program": "The DFT code, phono3py 4.13 and FourPhonon 1.3, with our own scripts for the force constants", "known_error": "In our test of r²SCAN+rVV10 near 300 K on 14 crystals of layers or chains, and none of molecules, it was typically a factor of 1.4 from the measured value, and mostly too high. None of those was a metal or a magnet, or held hydrogen."}, "notes": ["The conductivity is a mean over directions, for the perfect lattice as it is at 0 K, whether or not that survives to this temperature.", "The force constants were fitted to the forces in 140 randomly displaced supercells, without the long-range forces of Born charges, which need a gap.", "Across weak bonds the value is the least sure: in three layered crystals, other random supercells moved it by 11 to 24%, and the ratio of the best direction to the worst by up to 37%.", "The strongest bonds set the cubic forces' share, which says little of a loosely held atom.", "The carriers' medians are weighted by the heat that each mode carries, and that of the free path needn't be the product of the other two. These medians follow whichever modes still carry the heat, so more scattering can raise them.", "The carriers' speed along a direction is only its part that way, and the figures that name no direction are of the mean.", "Branches are counted from the lowest at each wavevector.", "The phonons' mesh has 1,275 wavevectors, and a listed mode's share of the heat is that of all its equivalent wavevectors together. The modes nearest Γ also stand for the longer waves that the mesh misses, so their shares, and those of the lowest frequencies, depend on the mesh. The four-phonon rates are sampled at random, so the lifetime and share of a mode that is scattered mostly that way can be far off.", "Tunnelling between branches is in the conductivity, and is left out of the shares of the heat and of the medians.", "The grains' walls are taken to scatter every phonon. The values by axis within one grain include tunnelling.", "The heat capacity and the diffusivity too are the vibrations' alone.", "The supercells' electrons are smeared by 0.2 eV, which weakens any anomaly that comes from the Fermi surface.", "Wavevectors q are in the reciprocal axes of the conventional cell.", "The values leave out spin–orbit coupling."], "caution": "The crystal's structure or ground state is in some doubt; see the notes after the results.", "structure": {"cell": {"a": 11.145, "b": 3.328, "c": 3.155}, "sites": [["Au", "4c", 0.0768, 0.25, 0.1233], ["F", "4c", 0.3149, 0.25, 0.8108]], "relaxed_in": "r²SCAN+rVV10", "starting_structure": "a calculated one from the Open Quantum Materials Database"}, "values": {"conductivity_W_per_m_K": 9.7, "conductivity_by_axis_W_per_m_K": {"a": 2.5, "b": 24, "c": 2.2}, "isotopically_pure_conductivity_W_per_m_K": 9.7, "conductivity_in_100_nm_grains_W_per_m_K": 7.4, "conductivity_by_axis_within_one_100_nm_grain_W_per_m_K": {"a": 2.0, "b": 18, "c": 1.9}, "frequency_below_which_heat_is_carried_in_100_nm_grains_cm-1": {"50%": 67, "90%": 181}, "percent_of_heat_by_the_lowest_three_branches_in_100_nm_grains": 41, "lattice_thermal_diffusivity_mm2_per_s": 3.8, "isochoric_heat_capacity_MJ_per_m3_K": 2.56, "heat_carriers": {"median_free_path_nm": 26, "median_speed_km_per_s": 1.8, "median_lifetime_ps": 12, "percent_of_heat_capacity_that_carries_half_the_heat": 6.5}, "heat_carriers_along_the_best_direction": {"median_speed_km_per_s": 1.8, "median_lifetime_ps": 12, "percent_of_heat_capacity_that_carries_half_the_heat": 5.3}, "heat_carriers_along_the_worst_direction": {"median_speed_km_per_s": 0.73, "median_lifetime_ps": 11, "percent_of_heat_capacity_that_carries_half_the_heat": 3.3}, "frequency_below_which_heat_is_carried_cm-1": {"50%": 64, "90%": 154}, "percent_of_heat_by_frequency_cm-1": {"0 to 50": 30, "50 to 100": 56, "100 to 150": 3, "150 to 200": 5, "200 to 250": 0, "250 to 300": 1, "over 300": 4}, "percent_of_heat_by_branch": {"1": 11, "2": 13, "3": 21, "4": 14, "5": 13, "6": 9, "7 to 24": 19}, "modes_that_carry_the_most_heat": [{"branch": 3, "at": "q = (0, 1/15, 0)", "equivalent_wavevectors": 2, "frequency_cm-1": 25, "speed_km_per_s": 3.6, "lifetime_ps": 91, "percent_of_heat": 1.7}, {"branch": 3, "at": "q = (0, 1/15, 1/17)", "equivalent_wavevectors": 4, "frequency_cm-1": 26, "speed_km_per_s": 3.2, "lifetime_ps": 62, "percent_of_heat": 1.6}, {"branch": 2, "at": "q = (1/5, 1/15, 1/17)", "equivalent_wavevectors": 8, "frequency_cm-1": 16, "speed_km_per_s": 1.7, "lifetime_ps": 62, "percent_of_heat": 0.8}, {"branch": 2, "at": "q = (1/5, 1/15, 0)", "equivalent_wavevectors": 4, "frequency_cm-1": 14, "speed_km_per_s": 1.9, "lifetime_ps": 94, "percent_of_heat": 0.8}, {"branch": 4, "at": "q = (1/5, 1/15, 1/17)", "equivalent_wavevectors": 8, "frequency_cm-1": 33, "speed_km_per_s": 2.9, "lifetime_ps": 17, "percent_of_heat": 0.6}, {"branch": 2, "at": "q = (1/5, 0, 1/17)", "equivalent_wavevectors": 4, "frequency_cm-1": 15, "speed_km_per_s": 2.1, "lifetime_ps": 54, "percent_of_heat": 0.5}, {"branch": 3, "at": "q = (1/5, 0, 0)", "equivalent_wavevectors": 2, "frequency_cm-1": 15, "speed_km_per_s": 2.3, "lifetime_ps": 74, "percent_of_heat": 0.5}, {"branch": 5, "at": "q = (1/5, 2/15, 1/17)", "equivalent_wavevectors": 8, "frequency_cm-1": 51, "speed_km_per_s": 2.6, "lifetime_ps": 19, "percent_of_heat": 0.4}], "heat_capacity_weighted_anharmonic_linewidth_percent_of_frequency": 1.7, "cubic_forces_at_classical_thermal_displacements_percent_of_harmonic": 18, "four_phonon_percent_of_heat_carrying_phonons_scattering": 17, "tunnelling_percent_of_conductivity": 2}, "ground_state": {"method": "r²SCAN+rVV10", "program": "dft", "energy_above_hull_meV_per_atom": 36, "magnetic_order": "none"}, "notes_on_the_results": {"notes": ["In r²SCAN+rVV10 the crystal has no gap, or one of under 0.1 eV. Heat that electrons carry, which is most of a good metal's, is left out, and so is their scattering of phonons. In our test, InAs, InSb and black phosphorus, whose calculated gaps are under 0.1 eV, came within 13% of their measured conductivities. Cu, TiC and θ-TaN came within 15% of the lattice's part in published calculations that have that scattering, but W was 4 times as high. Al was about 2 to 3.5 times as high as published even without it. TiN, HfN, TaC and NbC, which were checked for their high values, were 4 to 9 times as high as published lattice parts.", "The conductivity would be 36% higher without four-phonon scattering, and 21% lower in the relaxation-time approximation. The rise without four-phonon scattering is more than those collisions' share suggests, partly since it rests on modes with little other scattering, which are sampled coarsely.", "Our own correction for the longest sound waves, which phono3py's mesh samples poorly, gives 4% of the conductivity.", "By the fitted force constants, the lowest optical mode at Γ is 31 cm⁻¹, moving the atoms mostly along c, with 98% of its kinetic energy on Au; and the lowest mode of the waves that double the cell, at q = (1/2, 0, 0), is 17 cm⁻¹, moving the atoms mostly along c, with 91% of its kinetic energy on Au. Under 40 cm⁻¹ the fit can be off by tens of cm⁻¹, and can hide a weak instability. A mode can be low because its atoms are heavy, so these shares needn't show which atom is held most loosely.", "A separate calculation of its harmonic spectrum, by frozen waves, found no imaginary mode at its own wavevectors.", "The remaining notes are on the crystal's structure and ground state.", "The ground state's bands, in r²SCAN+rVV10, touch or overlap only slightly, and that functional can close a real gap."]}, "run_times": {"this_property": ["Drawing of randomly displaced supercells: 1 s on 4 vCPUs (AMD EPYC).", "r²SCAN+rVV10 single point, 144 runs: from 10 s (24 atoms, 72 k-points) to 78 s (40 atoms, 75 k-points) on 16 vCPUs, summing to 60 min.", "phono3py and FourPhonon, phonon Boltzmann transport with three-phonon scattering and randomly sampled four-phonon processes, after a fit of force constants to given forces (8 atoms, 1,275 three-phonon q-points): 5.1 min on 16 vCPUs (AMD EPYC).", "Together these used 17 vCPU-hours."]}}